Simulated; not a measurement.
{"formula": "ZnGa2SiAs4", "space_group": "I-42m", "property": "second-order optical susceptibility", "method": {"name": "r²SCAN perturbation theory to third order, for the electrons at low frequency with the ions held", "program": "The DFT code, with our own scripts for the figures over directions", "known_error": "In our tests on CdTe, ZnGeP₂, GaAs and ZnO, whose gaps in r²SCAN are under 1.5 eV, the largest entries were 1.2, 1.2, 1.35 and 3.2 times those measured with infrared light (ZnO's by Zu et al., arXiv:2304.14532), and a smaller entry was far rougher."}, "notes": ["The response has local fields but no excitons, and keeps r²SCAN's own gap, which is about 1.3 eV on its k-mesh, though a mesh can miss the band edges.", "d is half of χ⁽²⁾, in Voigt's notation with x, y and z along a, b and c. Symmetry, and Kleinman's at low frequency, gives the entries that aren't listed, and all change sign in the inverted crystal.", "A powder's d is Kurtz and Perry's root mean square over orientations, which ignores phase matching. The largest d is a size, without its sign.", "Miller's ratio is the powder's d over the cube of the mean linear susceptibility.", "A direction in square brackets is a lattice vector's.", "The remaining notes are on the crystal's structure and ground state.", "The gap in r²SCAN is typically 20 to 30% too narrow, by our tests."], "caution": "Some of these results are doubtful; see the notes after them.", "structure": {"cell": {"a": 5.638, "c": 11.122}, "sites": [["Zn", "2a", 0, 0, 0], ["Ga", "4d", 0, 0.5, 0.25], ["Si", "2b", 0, 0, 0.5], ["As", "8i", 0.2435, 0.2435, 0.3781]], "relaxed_in": "r²SCAN", "starting_structure": "a calculated one from the Alexandria database"}, "values": {"powder_d_pm_per_V": 83.6, "largest_d_with_pump_and_harmonic_polarised_alike_pm_per_V": 114, "light_polarised_for_that_d": "along [221]", "d_pm_per_V": {"d14": -98.9}, "refractive_indices_for_light_polarised": {"across c": 3.357, "along c": 3.375}, "miller_ratio_pm_per_V": 0.076}, "ground_state": {"method": "r²SCAN", "program": "dft", "energy_above_hull_meV_per_atom": 1, "magnetic_order": "none"}, "notes_on_the_results": {"notes": ["The k-points, the basis and the real-space grids leave an error of up to about 18% of the largest entry of χ⁽²⁾. That is the program's own bound, whose part from the k-points was 2 to 25 times the true error in our tests."]}, "run_times": {"this_property": ["r²SCAN DFPT Raman tensors and χ⁽²⁾ with their ground state, 2 runs (8 atoms, 1,200-point k-mesh for the field's response in a reduced basis): 48 min (4×4×4 k-mesh) and 67 min (6×6×6 k-mesh) on 16 vCPUs."]}}